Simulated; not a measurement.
{"formula": "ZnBeS2", "space_group": "P-4m2", "property": "electronic permittivity and Born charges", "method": {"name": "HSE06 perturbation theory, with the ions held, on the structure from r²SCAN", "program": "dft", "known_error": "In our tests of HSE06 on 19 crystals without moments, the electronic permittivity was typically 2% from the measured one, and at worst 35% too low."}, "notes": ["The indices and the reflectance, at normal incidence, hold well below the gap and above the vibrations, and the polarisability is by Clausius and Mossotti's relation. A single permittivity is a mean over directions, and the single index and the reflectance follow from the mean electronic permittivity. The principal indices are listed lowest first, and the birefringence is their spread.", "Tensors have x along a and y in the plane of a and b, and a Born tensor is that of the atom at its site's listed position, with a row for each direction of the field.", "The structure's stability wasn't tested in HSE06.", "The remaining notes are on the crystal's structure and ground state.", "The gap in r²SCAN is typically 20 to 30% too narrow, by our tests."], "values": {"electronic_permittivity": 5.05, "refractive_index": 2.25, "principal_refractive_indices": [2.241, 2.241, 2.262], "birefringence": 0.022, "reflectance_below_the_gap": 0.148, "electronic_polarisability_Å3_per_formula_unit": 9.27, "electronic_permittivity_tensor": [[5.02, 0, 0], [0, 5.02, 0], [0, 0, 5.12]], "born_charges_e": [{"site": "Zn", "mean": 1.93, "tensor": [[1.85, 0, 0], [0, 1.85, 0], [0, 0, 2.09]]}, {"site": "Be", "mean": 1.78, "tensor": [[1.86, 0, 0], [0, 1.86, 0], [0, 0, 1.61]]}, {"site": "S", "mean": -1.85, "tensor": [[-1.99, 0, 0], [0, -1.72, 0], [0, 0, -1.85]]}]}, "structure": {"cell": {"a": 3.608, "c": 5.189}, "sites": [["Zn", "1a", 0, 0, 0], ["Be", "1c", 0.5, 0.5, 0.5], ["S", "2g", 0, 0.5, 0.2772]], "relaxed_in": "r²SCAN", "starting_structure": "a calculated one from the Open Quantum Materials Database"}, "ground_state": {"method": "r²SCAN", "program": "dft", "energy_above_hull_meV_per_atom": 32, "magnetic_order": "none"}, "run_times": {"this_property": ["HSE06 single point (4 atoms, 36 k-points): 7 s on 16 vCPUs (Intel Xeon).", "HSE06 DFPT permittivity and Born charges with their ground state (4 atoms, 36 k-points, further k-points of its own for the field's response): 26 s on 16 vCPUs (Intel Xeon).", "Together these used 8.8 vCPU-minutes."]}}